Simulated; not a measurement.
{"formula": "TiNb3Te6", "space_group": "P6_322", "property": "relaxed structure and formation energy", "method": {"name": "r²SCAN+rVV10", "program": "dft"}, "notes": ["A learned potential took the relaxation's first steps, and DFT finished it. No distortion of lower symmetry was looked for, except any that an order of spins or orbitals brings, so the crystal may be unstable against one.", "The values with spin–orbit coupling rest on a further run, with no atom moved and the spins started along c. All the others leave it out.", "The hull is built from a list of measured and predicted phases of these elements, in the same method. Most of those were relaxed by a learned potential and then loosely by DFT, which in a few left the potential's cell as it was.", "In our tests the cohesive energies of 22 transition metals missed by 0.4 eV per atom on average, and a compound carries its elements' errors in proportion.", "The states at the Fermi level are averaged over about 0.1 eV.", "A label such as Nb1 counts that element's sites, in the structure's order.", "The formation energy is relative to ω-Ti (lower in r²SCAN+rVV10 than its usual form), bcc Nb and trigonal Te.", "Our list of phases has no other structure of this formula, so none was compared.", "r²SCAN+rVV10 can give a metal moments that are too large, or that the real one lacks, and can choose the wrong order."], "caution": "Some of these results are doubtful; see the notes after them.", "values": {"formation_energy_eV_per_atom": -0.642, "energy_above_hull_meV_per_atom": 4, "cohesive_energy_eV_per_atom": 4.67, "band_gap_eV": 0.0, "states_at_fermi_level_per_eV_per_atom": 0.27, "unenhanced_sommerfeld_coefficient_mJ_per_K2_per_mol_of_atoms": 0.64, "density_g_per_cm3": 7.21, "volume_Å3_per_atom": 25.16, "magnetic_order": "ferromagnetic", "kind_of_order_is_decided_in_this_method": false, "net_moment_μB_per_formula_unit": 1.08, "formation_energy_with_spin_orbit_eV_per_atom": -0.634, "band_gap_with_spin_orbit_eV": 0.0, "states_at_fermi_level_with_spin_orbit_per_eV_per_atom": 0.28, "dimensions_of_bonding": 3, "is_polar": false, "nearest_neighbours_Å": {"Ti–Te": 2.77, "Nb–Te": 2.79}, "neighbours": {"Ti": "6 Te at 2.77 Å and 2 Nb at 3.45 Å [TiTe₆ octahedron, angles 87 to 93°]", "Nb1": "6 Te at 2.79 Å [NbTe₆ trigonal prism]", "Nb2": "6 Te (3 at 2.80 and 3 at 2.82 Å) and 1 Ti at 3.45 Å [NbTe₆ trigonal prism]", "Te": "1 Ti at 2.77 Å and 3 Nb (1 at 2.79, 1 at 2.80 and 1 at 2.82 Å)"}, "shortest_distances_of_other_pairs_Å": {"Nb–Nb": 3.74}, "lowest_mixture_of_other_formulas": [{"formula": "TiNb4Te8", "space_group": "P6_3/mmc", "share_of_atoms": 0.65, "formation_energy_eV_per_atom": -0.632, "structure_is_by_analogy": true}, {"formula": "TiNb2Te4", "space_group": "C2/m", "share_of_atoms": 0.35, "formation_energy_eV_per_atom": -0.67, "structure_is_from": "Alexandria"}], "energy_above_that_mixture_meV_per_atom": 4}, "structure": {"cell": {"a": 6.471, "c": 13.874}, "sites": [["Ti", "2c", "1/3", "2/3", 0.25], ["Nb", "2a", 0, 0, 0], ["Nb", "4f", "1/3", "2/3", 0.0017], ["Te", "12i", 0.0073, 0.3343, 0.8712]], "relaxed_in": "r²SCAN+rVV10", "before_relaxation": {"source": "a guess, made by putting other elements into another crystal's structure, and relaxing or resizing it with learned potentials", "space_group": "P6_322", "cell": {"a": 6.488, "c": 13.827}, "sites": [["Ti", "2c", "1/3", "2/3", 0.25], ["Nb", "2a", 0, 0, 0], ["Nb", "4f", "1/3", "2/3", 0.0027], ["Te", "12i", 0.0068, 0.3343, 0.8708]]}}, "notes_on_the_results": {"notes": ["Through its 6 Te, Ti shares faces with 2 Nb, and corners with 12 Nb. Through its 6 Te, Nb1 shares edges with 6 Nb, and corners with 6 Ti. Through its 6 Te, Nb2 shares a face with 1 Ti, edges with 6 Nb, and corners with 3 Ti.", "The relaxed crystal is itself among the listed phases, one built by analogy with a form of TiNb₃S₆.", "The magnetic order is undecided, since the lowest states are too close to rank with confidence.", "A distortion to a lower symmetry shifts atoms by up to 0.01 Å, which is averaged out in the structure that is given.", "It has no gap, as the valence and conduction bands overlap, by at least 0.38 eV.", "With spin–orbit coupling it has no gap, as the valence and conduction bands, of both spins together, overlap by at least 0.39 eV. Without it there is none, as they overlap by at least 0.38 eV. The two overlaps come from different k-points, so a change in them needn't all be the coupling's."], "on_the_method": {"known_error": "On compounds with a large volume per atom in our tests, it missed measured formation enthalpies by 0.06 eV per atom and volumes by 1.7% on average. Its competing phases and elements may have used any of our builds. Put on one zero, their energies agreed within 0.13 meV per atom in nine of ten, but about one magnetic run in fifty ended in another state."}}, "run_times": {"relaxation_and_ground_state": ["The learned potential PET-MAD, first guess at the structure, which DFT may not use (20 atoms): 11 s on 4 vCPUs (AMD EPYC).", "r²SCAN+rVV10 single point, 2 runs (20 atoms): 28 s (108 k-points, light settings) and 80 s (32 k-points, spin-polarised) on 4 vCPUs (Intel Xeon).", "r²SCAN+rVV10 single point, 19 runs (spin-polarised): from 12 s (20 atoms, 108 k-points, light settings) to 8.8 min (40 atoms, 54 k-points, light settings) on 16 vCPUs, summing to 34 min.", "r²SCAN+rVV10 relaxation, 4 runs (spin-polarised): from 35 s (20 atoms, 108 k-points, 6 steps) to 5.5 min (40 atoms, 54 k-points, 6 steps) on 16 vCPUs, summing to 9.6 min.", "r²SCAN+rVV10 single point with band energies, 2 runs (20 atoms, 192 k-points, spin-polarised): 69 s (bands at 18 k-points) and 94 s (bands at 90 k-points) on 16 vCPUs (AMD EPYC).", "r²SCAN+rVV10 single point with density of states (20 atoms, 75 k-points, 600-point k-mesh for the density of states, spin-polarised): 73 s on 16 vCPUs (AMD EPYC).", "r²SCAN+rVV10+SOC single point with density of states (20 atoms, 75 k-points, 600-point k-mesh for the density of states): 3.8 min on 16 vCPUs (AMD EPYC).", "r²SCAN+rVV10+SOC single point with band energies (20 atoms, 75 k-points, bands at 16 k-points): 90 s on 16 vCPUs (AMD EPYC).", "Together these used 14 vCPU-hours."]}}